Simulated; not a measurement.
{"formula": "CePd2Si2", "space_group": "I4/mmm", "property": "dilute substitutional solute", "of": {"solute": "Ni"}, "method": {"name": "r²SCAN supercell, relaxed in a fixed cell and corrected for its strain", "program": "dft", "known_error": "In pure non-magnetic metals, plain r²SCAN missed 22 measured heats of solution by 0.13 eV on average and up to 0.5, 32 changes of volume by 0.6 Å³ and up to 3.8, with transition metals' the worst, and 18 bindings with a vacancy by 0.07 eV and up to 0.2, and all three heats at saturation were 0.3 to 0.7 eV too high; no compound was checked; no magnet was checked in this functional."}, "notes": ["One atom of Ni took the place of one of Pd or Si or Ce in an antiferromagnetic supercell of 60 atoms that repeats every 9.9 Å, and the atoms were relaxed in the fixed cell. Each of three unlike sites was calculated.", "The remaining notes are on the crystal's structure and ground state.", "r²SCAN leaves the 4f electron of trivalent Ce at the Fermi level, which can make an insulator a metal. A partly filled 4f shell has several states in r²SCAN, and a calculation can end in one that is up to 0.1 eV per atom above the lowest.", "r²SCAN can give a metal moments that are too large, or that the real one lacks, and can choose the wrong order."], "caution": "Some of these results are doubtful; see the notes after them.", "values": {"replaces": "Pd", "heat_of_solution_from_its_element_eV": -0.68, "chemical_potential_of_the_replaced_atom_for_that_heat_from_its_element_eV": -1.18, "heat_of_solution_at_saturation_eV": 0.21, "change_of_volume_Å3_per_solute_atom": -5.5}, "structure": {"cell": {"a": 4.232, "c": 9.909}, "sites": [["Ce", "2a", 0, 0, 0], ["Pd", "4d", 0, 0.5, 0.25], ["Si", "4e", 0, 0, 0.3809]], "relaxed_in": "r²SCAN", "starting_structure": "a calculated one from the Materials Project"}, "ground_state": {"method": "r²SCAN", "program": "dft", "energy_above_hull_meV_per_atom": 0, "magnetic_order": "antiferromagnetic"}, "notes_on_the_results": {"notes": ["Those differ slightly, which adds to the error of any difference between the runs, and can by itself fail a check.", "Its heat of solution on Pd is −0.68 eV, counted from ferromagnetic fcc Ni (space group Fm-3m), so dissolving it gives off heat. That is for the growth of the host that favours the solute most, with a chemical potential, counted from the element at 0 K, of −1.18 eV for Pd, in equilibrium with solid CePdSi₂ from Alexandria. The heat would be 0.42 eV on Si and 1.61 eV on Ce, in the growth that favours each. So those differences needn't be site preferences. The Ni prefers the site of Pd to that of Si by 1.92 eV where the host is grown poorest in Pd or Ce, and the site of Pd to that of Si by 0.68 eV where it is poorest in Si. At saturation the heat on Pd is 0.21 eV, with chemical potentials, counted from the elements at 0 K, of −0.69 eV for Ni and −0.98 eV for Pd, in equilibrium with solid CeNi₂Si₂ (structure by analogy). That heat depends on how stable solid CeNi₂Si₂ really is, for which only a predicted structure was used. The higher the heat at saturation, the less dissolves.", "With the Ni on Pd, relaxing moves the nearest atoms: 4 Si by 0.10 Å inwards. The Ni stays on the site, and as nearest neighbours has 4 Si at 2.38 Å. By the cell's stress and the host's bulk modulus, each atom of Ni would shrink the crystal by 5.5 Å³, or 31% of a mean atom's volume. The Ni has next to no moment.", "On Si the Ni would change the volume by −2.0 Å³, and has 1 Si at 2.20 Å and 4 Pd at 2.63 Å. On Ce it would change the volume by −5.6 Å³, ends 1.40 Å off the site, and has 4 Si at 2.47 Å, 2 Pd at 2.64 Å and 1 Ce at 2.88 Å.", "No site between the atoms was calculated. Each cell was relaxed again after the Ni had been pushed 0.3 Å off its place, so that no symmetry could hold it. That lowered the cell's energy by 0.94 eV for the lone Ni on Ce, and the results above are for that form. A lower form may still have been missed. Zero-point motion and the entropy of vibrations are left out.", "The remaining notes are on the crystal's structure and ground state.", "Learned potentials relaxed some other structures of this formula and put them higher, and DFT didn't calculate them, so one may still be lower."]}, "run_times": {"this_property": ["Choice of a supercell: 2 s on 16 vCPUs (AMD EPYC).", "r²SCAN single point, 13 runs (spin-polarised): from 19 s (10 atoms, 864 k-points) to 27 min (60 atoms, 144 k-points) on 16 vCPUs, summing to 76 min.", "r²SCAN relaxation in a fixed cell, with its SCF unconverged, 2 runs (60 atoms, 3×3×3 k-mesh, spin-polarised): 6.8 to 18 min each on 16 vCPUs.", "r²SCAN relaxation in a fixed cell, 2 runs (60 atoms, 3×3×3 k-mesh, spin-polarised): 28 min (3 steps) and 73 min (5 steps) on 32 vCPUs.", "r²SCAN single point, 2 runs (60 atoms, spin-polarised): 23 min (3×3×3 k-mesh) and 2.4 h (144 k-points) on 32 vCPUs (Intel Xeon).", "r²SCAN single point, with its SCF unconverged (60 atoms, 144 k-points, spin-polarised): 58 min on 16 vCPUs (AMD EPYC).", "r²SCAN relaxation in a fixed cell, 10 runs (60 atoms, 3×3×3 k-mesh, spin-polarised): from 38 s (4 steps) to 16 min (9 steps) on 16 vCPUs, summing to 63 min.", "Together these used 202 vCPU-hours.", "Its runs, timed or not, include those on the perfect crystal, but not any shared ones behind its elements' energies and its competing phases."]}}